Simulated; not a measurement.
{"formula": "NaAu2Sb2", "space_group": "C2/m", "property": "relaxed structure and formation energy", "method": {"name": "r²SCAN+rVV10", "program": "dft", "known_error": "On compounds with a large volume per atom in our tests, it missed measured formation enthalpies by 0.06 eV per atom and volumes by 1.7% on average. Its competing phases and elements may have used any of our builds. Put on one zero, their energies agreed within 0.13 meV per atom in nine of ten, but about one magnetic run in fifty ended in another state."}, "notes": ["The values with spin–orbit coupling rest on a further run, with no atom moved. All the others leave it out.", "The hull is built from a list of measured and predicted phases of these elements, in the same method. Most of those were relaxed by a learned potential and then loosely by DFT, which in a few left the potential's cell as it was.", "In our tests the cohesive energies of 22 transition metals missed by 0.4 eV per atom on average, and a compound carries its elements' errors in proportion.", "The states at the Fermi level are averaged over about 0.1 eV.", "The formation energy is relative to bcc Na, fcc Au and rhombohedral Sb.", "Our list of phases has no other structure of this formula, so none was compared."], "structure": {"cell": {"a": 11.957, "b": 4.551, "c": 5.009, "beta": 116.5}, "sites": [["Na", "2a", 0, 0, 0], ["Au", "4i", 0.22, 0, 0.8234], ["Sb", "4i", 0.3766, 0, 0.4826]], "relaxed_in": "r²SCAN+rVV10", "before_relaxation": {"source": "a calculated one, made by putting other elements into a structure from the Materials Project or the Crystallography Open Database and relaxing it with the learned potential PET-OMat", "space_group": "C2/m", "cell": {"a": 11.471, "b": 4.708, "c": 5.117, "beta": 110.69}, "sites": [["Na", "2a", 0, 0, 0], ["Au", "4i", 0.2381, 0, 0.832], ["Sb", "4i", 0.3652, 0, 0.44]]}}, "values": {"formation_energy_eV_per_atom": -0.226, "energy_above_hull_meV_per_atom": 30, "cohesive_energy_eV_per_atom": 3.1, "band_gap_eV": 0.0, "states_at_fermi_level_per_eV_per_atom": 0.21, "unenhanced_sommerfeld_coefficient_mJ_per_K2_per_mol_of_atoms": 0.5, "density_g_per_cm3": 8.99, "volume_Å3_per_atom": 24.39, "magnetic_order": "none", "formation_energy_with_spin_orbit_eV_per_atom": -0.228, "band_gap_with_spin_orbit_eV": 0.0, "states_at_fermi_level_with_spin_orbit_per_eV_per_atom": 0.22, "dimensions_of_bonding": 3, "is_polar": false, "nearest_neighbours_Å": {"Au–Sb": 2.7, "Na–Au": 3.13}, "neighbours": {"Na": "2 Au at 3.13 Å and 4 Sb at 3.26 Å", "Au": "4 Sb (2 at 2.70, 1 at 2.98 and 1 at 3.04 Å), 2 Au at 2.77 Å and 1 Na at 3.13 Å", "Sb": "4 Au (2 at 2.70, 1 at 2.98 and 1 at 3.04 Å), 1 Sb at 2.88 Å and 2 Na at 3.26 Å"}, "lowest_mixture_of_other_formulas": [{"formula": "NaAuSb", "space_group": "Pmmn", "share_of_atoms": 0.6, "formation_energy_eV_per_atom": -0.4, "structure_is_from": "Alexandria"}, {"formula": "AuSb2", "space_group": "Pa-3", "share_of_atoms": 0.3, "formation_energy_eV_per_atom": -0.055, "structure_is_from": "the Materials Project"}, {"formula": "Au", "share_of_atoms": 0.1}], "energy_above_that_mixture_meV_per_atom": 30}, "notes_on_the_results": {"notes": ["DFT reaches this structure both by itself and after a learned potential has taken the relaxation's first steps. No distortion of lower symmetry was looked for, except any that an order of spins or orbitals brings, so the crystal may be unstable against one.", "No lower state came from starting with parallel spins."]}, "run_times": {"relaxation_and_ground_state": ["The learned potential PET-MAD, first guess at the structure, which DFT may not use (5 atoms): 10 s on 4 vCPUs (Intel Xeon).", "r²SCAN+rVV10 single point, 5 runs (5 atoms): from 5 s (75 k-points, spin-polarised) to 20 s (256 k-points, light settings) on 4 vCPUs, summing to 67 s.", "r²SCAN+rVV10 single point (5 atoms, 768 k-points): 10 s on 16 vCPUs (Intel Xeon).", "r²SCAN+rVV10 relaxation, 4 runs (5 atoms): from 10 s (120 k-points, 5 steps) to 33 s (320 k-points, 9 steps) on 4 vCPUs, summing to 1.7 min.", "r²SCAN+rVV10 single point with band energies (5 atoms, 384 k-points, bands at 524 k-points): 50 s on 4 vCPUs (Intel Xeon Platinum 8488C).", "r²SCAN+rVV10 single point with density of states (5 atoms, 147 k-points, 1,176-point k-mesh for the density of states): 10 s on 4 vCPUs (AMD EPYC 9R45).", "r²SCAN+rVV10+SOC single point with density of states (5 atoms, 147 k-points, 1,176-point k-mesh for the density of states): 62 s on 4 vCPUs (Intel Xeon 6975P-C).", "Together these used 23 vCPU-minutes."]}}